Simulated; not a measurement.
{"formula": "Zn3Ga4Al", "space_group": "R-3m", "property": "plasma frequency and Fermi velocity", "method": {"name": "r²SCAN", "program": "The DFT code and BoltzTraP2 26.3.1", "known_error": "In our tests on 28 metals, its plasma frequencies missed the measured ones by 13% in the median and were mostly too high, most of all in the magnets Fe and FeSn, at 1.7 and 2.6 times the measured."}, "notes": ["BoltzTraP2 interpolated the bands from 8636 irreducible k-points. The sums over the Fermi surface are at 300 K, without spin–orbit coupling. The plasma frequency is Drude's, unscreened. All electrons are taken to have one mean free path λ, which isn't calculated. Correlations that make electrons heavier are left out."], "values": {"plasma_frequency_eV": 10.19, "rms_fermi_velocity_1e5_m_per_s": 14.2, "resistivity_times_mean_free_path_1e-16_ohm_m2": 6.95, "lowest_plasma_frequency_eV": 10.04, "highest_plasma_frequency_eV": 10.48, "resistivity_times_mean_free_path_along_best_axis_1e-16_ohm_m2": 6.86, "resistivity_times_mean_free_path_along_worst_axis_1e-16_ohm_m2": 7.0}, "structure": {"cell": {"a": 4.155, "c": 27.934}, "sites": [["Zn", "3a", 0, 0, 0], ["Zn", "6c", 0, 0, 0.2499], ["Ga", "6c", 0, 0, 0.1215], ["Ga", "6c", 0, 0, 0.3746], ["Al", "3b", 0, 0, 0.5]], "relaxed_in": "r²SCAN", "starting_structure": "a calculated one from the Alexandria database"}, "ground_state": {"method": "r²SCAN", "program": "dft", "energy_above_hull_meV_per_atom": 180, "magnetic_order": "none"}, "notes_on_the_results": {"notes": ["The plasma frequency is 10.04 eV in the ab plane and 10.48 along c, with a root mean square of 10.19. On their own k-mesh, these sums have 0.35 states per eV and atom at the Fermi level.", "The resistivity times λ is 7.00 × 10⁻¹⁶ Ω m² in the ab plane and 6.86 along c, with a harmonic mean of 6.95."]}, "run_times": {"this_property": ["r²SCAN single point with band energies (8 atoms, 392 k-points, bands at 72 k-points): 7 s on 4 vCPUs (AMD EPYC).", "r²SCAN single point with band energies, 18 runs (8 atoms, 392 k-points): from 7 s (bands at 320 k-points) to 50 s (bands at 1,234 k-points) on 16 vCPUs, summing to 4.6 min.", "BoltzTraP2, band interpolation and Boltzmann transport, 5 runs (8 atoms): from 14 s (9 bands, 512 irreducible k-points) to 96 s (9 bands, 3,000 irreducible k-points) on 4 vCPUs (AMD EPYC), summing to 2.9 min.", "BoltzTraP2, band interpolation and Boltzmann transport (8 atoms, 9 bands, 8,636 irreducible k-points): 5.5 min on 32 vCPUs (AMD EPYC).", "Together these used 4.3 vCPU-hours."]}}